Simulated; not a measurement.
{"material": "amorphous SiO₂/largely crystalline HfO₂ with an oxide layer of 75% Eu and 25% Rb", "family": "dipole layers between amorphous silica and largely crystalline hafnia", "design": {"dopant": "Rb", "codopant": "Eu", "share": 75}, "added_cations_1e14_per_cm2": {"Eu": 5.44, "Rb": 1.81}, "method": "Learned potentials made this structure. NEP89 quenched the two films, and PET-MAD relaxed them, and then, with every mass set to 25 u, melted the middle of the stack at 5000 K, held it at 3200 K for 4.5 ps, cooled it to 1400 K in 9 ps and then to 100 K, and relaxed it. r²SCAN in VASP at 420 eV (PAW, Γ point, dipole correction) then relaxed it for up to 12 steps, towards 0.12 eV/Å. Atoms tagged 0 stayed where the potentials put them, and those tagged 2 moved as one body. A threshold shift is the vacuum step of a blank, which is the same stack with a layer of HfO₂, less this stack's. The learned potential is poor for open 4f shells, so it melted Y in place of Eu, and only the DFT relaxation tells the two apart. There Eu is trivalent, with its 4f electrons held in the core, so their levels are left out of the gap. Our DFT code has no PAW file of Eu, Gd or Yb with 4f in the core, so VASP calculated these cells. The undoped ones are our DFT code's.", "check_against_measurements": "This method missed its check: for six elements, differences between mean shifts were 0.32 V off, where 0.25 was allowed and predicting no change gives 0.44. That supports a large change's direction, and not its size. The other quantities are unchecked. No measured shift was compared for Eu. No measured shift was compared for Rb.", "limits": "There is no silicon channel, gate metal or fixed charge, and the layer was put at the interface by hand. The potentials have no explicit long-range electrostatics. PET-MAD's energies favour large dipoles more than r²SCAN's do, so it probably exaggerates differences between layers. The slab's free faces can set its gap. The melt's height is fixed by an assumed volume for each oxide, which the added thickness mostly repeats.", "note": "This is one small glass. Its step scatters from glass to glass by 0.6 to 1.2 V, depending on the layer, so only the mean of many is a prediction. A state's shares are of its weight inside VASP's PAW spheres, and another division would give other shares.", "zero_of_the_shifts": "The blank only adds HfO₂ to HfO₂, which should shift nothing, yet its vacuum step lies 0.26 ± 0.05 V from that of the stack with no layer, for an unknown cause. So the zero of these shifts is unsure by about that much, and those from the blank were mostly more negative than the measured ones.", "threshold_shift_of_all_cells_V": {"mean": -0.809, "standard_error": 0.083, "cells": 127, "mean_from_the_stack_with_no_layer": -0.547}, "r2SCAN": {"vacuum_step_hafnia_less_silica_eV": -1.221, "slab_gap_eV": 4.092, "highest_filled_state_shares": {"O": 0.9, "Si": 0.0, "Hf": 0.06, "Eu": 0.04, "Rb": 0.0}, "lowest_empty_state_shares": {"O": 0.14, "Si": 0.0, "Hf": 0.85, "Eu": 0.01, "Rb": 0.0}, "threshold_shift_V": -0.338, "largest_force_left_eV_per_angstrom": 0.072, "dopants": {"Eu": {"effective_coordination_number": 5.85, "oxygen_bond_angstrom": 2.313, "share_of_its_oxygens_on_Si": 0.41, "share_of_its_oxygens_on_Hf": 0.67}, "Rb": {"effective_coordination_number": 6.22, "oxygen_bond_angstrom": 3.076, "share_of_its_oxygens_on_Si": 0.67, "share_of_its_oxygens_on_Hf": 0.33}}, "Si_O_Si_bridges": 43, "oxygens_on_one_Si": 10, "O_O_bonds": 0}, "structure_from_the_learned_potentials": {"cell_angstrom": [10.5, 10.5, 29.0], "elements": "O O Si O O O O Si Si O O Si O O O Si O O Si Si Si O O Si O O O Si O O Si Si O O O O O Si Si O O O Si Si O O Si O O Si O O O O O O O O O Si O Si Si O O O O Si Si O O Si O Hf O Hf O Hf Hf O O Hf Hf O O O O Hf O O O O O O O Hf O Hf O Hf O Hf O O Hf O O Hf O O O Hf O Hf O O O O O Hf O O O Hf O O O O Hf Hf O Hf Hf Hf O O O Hf O O O O O Hf Eu O Eu O Eu Rb Eu Rb O O O O O O O Eu O Eu", "tags": "011101000101001110010010000011001100010010101110111010100001101011110111112211121121222211222112111112122111222222221111121112121221121222211222111111111111111111", "positions_angstrom": [[2.293, 9.936, 7.09], [7.85, 0.539, 9.868], [3.965, 6.916, 11.673], [2.354, 6.795, 11.487], [10.026, 10.475, 7.296], [3.775, 4.594, 10.625], [7.614, 9.796, 5.987], [3.198, 8.731, 6.496], [0.568, 2.601, 8.563], [3.262, 2.064, 10.733], [9.346, 1.275, 5.199], [4.581, 1.607, 11.542], [1.461, 1.271, 8.571], [9.196, 4.045, 5.33], [6.243, 4.935, 10.489], [4.948, 5.406, 9.517], [0.136, 5.775, 12.364], [6.15, 9.936, 8.142], [1.002, 10.329, 7.99], [9.335, 2.098, 13.502], [3.392, 6.002, 7.372], [3.493, 7.612, 7.649], [1.629, 3.668, 11.925], [0.441, 7.893, 5.696], [5.853, 1.203, 6.181], [0.282, 7.858, 7.337], [1.754, 5.787, 7.439], [6.083, 5.442, 6.638], [4.643, 6.929, 10.183], [5.356, 0.51, 10.603], [0.398, 6.431, 8.148], [9.341, 2.633, 6.119], [9.946, 3.634, 13.568], [5.433, 2.949, 11.99], [2.081, 8.043, 5.424], [0.166, 2.857, 7.021], [4.703, 9.292, 6.014], [2.567, 3.53, 10.599], [6.062, 10.117, 6.526], [10.09, 9.16, 5.114], [6.792, 4.504, 13.328], [6.029, 2.026, 8.641], [2.842, 4.553, 15.489], [9.2, 10.286, 5.89], [0.959, 9.347, 9.285], [1.534, 3.656, 9.331], [0.764, 9.616, 10.878], [9.614, 5.577, 7.552], [10.126, 0.223, 10.996], [5.837, 4.561, 12.044], [9.731, 2.388, 9.489], [6.267, 6.156, 8.081], [2.386, 3.338, 16.449], [4.55, 5.86, 6.171], [2.068, 9.949, 11.682], [10.116, 6.56, 5.184], [7.469, 5.895, 5.864], [5.995, 3.833, 6.642], [8.076, 2.392, 7.099], [6.329, 0.595, 9.324], [4.205, 8.081, 12.779], [9.087, 5.544, 5.975], [9.096, 1.35, 10.563], [3.85, 4.76, 8.342], [0.093, 8.236, 11.493], [1.693, 4.765, 14.315], [4.761, 5.749, 12.558], [0.764, 6.79, 11.281], [6.465, 2.39, 7.124], [8.713, 2.038, 11.965], [0.348, 6.407, 9.739], [0.757, 4.416, 13.051], [3.656, 8.764, 15.471], [6.373, 8.361, 17.943], [4.536, 0.434, 21.876], [8.028, 1.695, 23.455], [7.269, 10.267, 17.889], [1.008, 6.07, 19.684], [6.474, 3.395, 18.533], [6.274, 2.846, 23.884], [6.071, 7.439, 16.267], [9.883, 8.912, 18.045], [9.774, 4.281, 22.353], [9.612, 10.017, 19.798], [4.535, 5.683, 21.871], [9.781, 0.405, 23.829], [1.024, 0.439, 21.872], [4.53, 6.943, 23.452], [6.047, 1.786, 19.715], [1.038, 4.673, 18.26], [9.783, 8.096, 23.882], [8.031, 8.411, 22.069], [4.532, 8.41, 22.064], [6.211, 9.703, 20.223], [4.507, 9.379, 18.035], [4.528, 1.695, 23.455], [8.099, 4.767, 18.182], [4.497, 5.714, 19.8], [2.766, 0.722, 15.265], [9.852, 3.522, 18.272], [1.31, 9.847, 17.733], [1.025, 1.696, 23.454], [9.544, 2.682, 16.458], [1.024, 3.163, 22.062], [1.027, 6.946, 23.449], [2.893, 9.687, 20.268], [0.858, 2.124, 18.37], [4.285, 0.128, 16.373], [6.284, 0.405, 23.827], [4.527, 3.157, 22.06], [2.777, 5.654, 23.814], [9.78, 9.533, 22.356], [8.023, 5.689, 21.872], [2.776, 4.276, 22.35], [8.025, 3.162, 22.064], [1.019, 5.686, 21.869], [6.641, 2.9, 16.615], [6.381, 4.6, 20.251], [6.08, 6.956, 19.365], [2.726, 3.201, 18.528], [4.583, 4.268, 18.358], [2.778, 8.093, 23.88], [8.336, 2.114, 18.676], [4.413, 0.409, 19.68], [9.739, 4.516, 20.183], [6.278, 5.654, 23.828], [2.949, 1.842, 20.026], [6.278, 8.095, 23.886], [7.947, 1.268, 16.421], [6.283, 9.529, 22.358], [8.036, 0.438, 21.873], [7.697, 0.51, 19.754], [8.143, 6.102, 19.736], [6.276, 4.28, 22.355], [8.27, 7.658, 18.155], [9.775, 2.847, 23.882], [2.778, 0.404, 23.822], [8.029, 6.943, 23.456], [2.777, 2.845, 23.88], [2.946, 6.898, 19.282], [9.829, 7.11, 20.117], [1.03, 8.413, 22.058], [9.774, 5.655, 23.824], [2.781, 9.529, 22.355], [3.094, 9.892, 13.482], [5.99, 0.63, 15.576], [5.8, 2.657, 14.371], [3.98, 1.465, 17.846], [4.672, 6.812, 14.773], [8.481, 5.401, 15.358], [0.798, 1.223, 16.106], [7.815, 7.714, 9.601], [2.743, 4.535, 20.226], [0.61, 7.321, 17.91], [10.487, 1.132, 14.045], [3.016, 6.086, 16.107], [9.483, 10.324, 16.592], [7.983, 1.897, 14.415], [4.324, 4.302, 14.859], [2.606, 7.974, 17.386], [4.452, 0.996, 13.022], [1.243, 0.469, 19.701]]}, "structure_after_r2SCAN": {"cell_angstrom": [10.5, 10.5, 29.0], "elements": "O O Si O O O O Si Si O O Si O O O Si O O Si Si Si O O Si O O O Si O O Si Si O O O O O Si Si O O O Si Si O O Si O O Si O O O O O O O O O Si O Si Si O O O O Si Si O O Si O Hf O Hf O Hf Hf O O Hf Hf O O O O Hf O O O O O O O Hf O Hf O Hf O Hf O O Hf O O Hf O O O Hf O Hf O O O O O Hf O O O Hf O O O O Hf Hf O Hf Hf Hf O O O Hf O O O O O Hf Eu O Eu O Eu Rb Eu Rb O O O O O O O Eu O Eu", "tags": "011101000101001110010010000011001100010010101110111010100001101011110111112211121121222211222112111112122111222222221111121112121221121222211222111111111111111111", "positions_angstrom": [[2.293, 9.936, 7.09], [7.836, 0.52, 9.849], [3.972, 6.884, 11.663], [2.354, 6.752, 11.525], [10.026, 10.475, 7.296], [3.756, 4.592, 10.615], [7.614, 9.796, 5.987], [3.198, 8.731, 6.496], [0.568, 2.601, 8.563], [3.236, 2.063, 10.707], [9.346, 1.275, 5.199], [4.558, 1.579, 11.488], [1.461, 1.271, 8.571], [9.196, 4.045, 5.33], [6.244, 4.907, 10.462], [4.948, 5.398, 9.507], [0.095, 5.756, 12.342], [6.15, 9.936, 8.142], [1.002, 10.329, 7.99], [9.281, 2.047, 13.464], [3.392, 6.002, 7.372], [3.493, 7.612, 7.649], [1.605, 3.658, 11.924], [0.441, 7.893, 5.696], [5.853, 1.203, 6.181], [0.282, 7.858, 7.337], [1.754, 5.787, 7.439], [6.083, 5.442, 6.638], [4.638, 6.919, 10.17], [5.321, 0.47, 10.562], [0.398, 6.431, 8.148], [9.341, 2.633, 6.119], [9.88, 3.591, 13.535], [5.427, 2.91, 11.911], [2.081, 8.043, 5.424], [0.166, 2.857, 7.021], [4.703, 9.292, 6.014], [2.545, 3.532, 10.596], [6.062, 10.117, 6.526], [10.09, 9.16, 5.114], [6.777, 4.435, 13.313], [6.029, 2.026, 8.641], [2.732, 4.503, 15.488], [9.2, 10.286, 5.89], [0.931, 9.322, 9.258], [1.517, 3.669, 9.329], [0.76, 9.614, 10.841], [9.614, 5.577, 7.552], [10.102, 0.193, 10.97], [5.842, 4.511, 12.014], [9.728, 2.373, 9.484], [6.267, 6.156, 8.081], [2.281, 3.278, 16.436], [4.55, 5.86, 6.171], [2.104, 9.994, 11.548], [10.116, 6.56, 5.184], [7.469, 5.895, 5.864], [5.995, 3.833, 6.642], [8.076, 2.392, 7.099], [6.32, 0.589, 9.312], [4.233, 8.053, 12.756], [9.087, 5.544, 5.975], [9.077, 1.328, 10.539], [3.85, 4.76, 8.342], [0.141, 8.24, 11.525], [1.59, 4.741, 14.318], [4.78, 5.711, 12.527], [0.767, 6.774, 11.286], [6.465, 2.39, 7.124], [8.659, 2.005, 11.934], [0.359, 6.419, 9.74], [0.689, 4.385, 13.03], [3.575, 8.704, 15.476], [6.294, 8.231, 18.042], [4.404, 0.238, 21.826], [7.896, 1.5, 23.405], [7.335, 10.049, 17.885], [0.869, 5.942, 19.68], [6.366, 3.248, 18.489], [6.142, 2.651, 23.834], [5.986, 7.333, 16.362], [9.673, 8.872, 17.926], [9.642, 4.086, 22.303], [9.469, 9.846, 19.731], [4.403, 5.488, 21.82], [9.649, 0.21, 23.779], [0.892, 0.244, 21.822], [4.398, 6.748, 23.402], [5.938, 1.609, 19.628], [0.867, 4.609, 18.215], [9.652, 7.901, 23.832], [7.899, 8.216, 22.019], [4.401, 8.215, 22.014], [6.113, 9.547, 20.169], [4.472, 9.303, 18.037], [4.397, 1.5, 23.405], [7.963, 4.614, 18.163], [4.375, 5.543, 19.776], [2.823, 0.732, 15.221], [9.732, 3.415, 18.246], [1.129, 9.788, 17.605], [0.894, 1.501, 23.404], [9.434, 2.597, 16.428], [0.893, 2.968, 22.012], [0.895, 6.751, 23.399], [2.782, 9.525, 20.196], [0.769, 2.065, 18.327], [4.247, 0.017, 16.358], [6.152, 0.21, 23.777], [4.396, 2.962, 22.01], [2.645, 5.458, 23.764], [9.649, 9.338, 22.306], [7.892, 5.494, 21.822], [2.644, 4.081, 22.3], [7.893, 2.967, 22.014], [0.887, 5.491, 21.819], [6.532, 2.777, 16.583], [6.242, 4.404, 20.219], [5.964, 6.787, 19.403], [2.626, 3.076, 18.503], [4.477, 4.124, 18.321], [2.646, 7.898, 23.83], [8.232, 1.959, 18.626], [4.291, 0.283, 19.658], [9.596, 4.272, 20.164], [6.147, 5.459, 23.778], [2.862, 1.72, 20.001], [6.146, 7.9, 23.836], [7.882, 1.152, 16.376], [6.152, 9.334, 22.308], [7.904, 0.243, 21.823], [7.589, 0.375, 19.724], [8.007, 5.921, 19.735], [6.145, 4.085, 22.304], [8.182, 7.501, 18.205], [9.644, 2.652, 23.832], [2.646, 0.209, 23.772], [7.898, 6.748, 23.406], [2.645, 2.65, 23.83], [2.826, 6.735, 19.323], [9.67, 6.844, 20.209], [0.898, 8.218, 22.008], [9.642, 5.46, 23.774], [2.649, 9.334, 22.305], [3.03, 9.854, 13.441], [5.97, 0.488, 15.598], [5.707, 2.578, 14.357], [3.841, 1.337, 17.819], [4.624, 6.73, 14.786], [8.431, 5.326, 15.37], [0.769, 1.167, 16.045], [7.728, 7.671, 9.729], [2.62, 4.364, 20.181], [0.445, 7.311, 18.026], [10.473, 1.086, 13.935], [2.904, 6.013, 16.139], [9.371, 10.226, 16.407], [7.948, 1.797, 14.392], [4.206, 4.267, 14.832], [2.504, 7.909, 17.444], [4.441, 0.964, 12.97], [1.102, 0.345, 19.637]]}, "run_times": ["melt and quench of 2 cells with the learned potential PET-MAD, 64 runs (162 atoms): 2,958 to 5,435 s each on 4 vCPUs (AMD EPYC, Intel Xeon).", "r²SCAN relaxation in VASP, 127 runs (162 atoms): 1,085 to 6,194 s each on 16 vCPUs (AMD EPYC, Intel Xeon).", "HSE06 single point in VASP, 4 runs (162 atoms): 1,265 to 1,934 s each on 16 vCPUs (AMD EPYC, Intel Xeon)."]}